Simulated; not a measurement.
{"formula": "Ta2NbTe4Se2", "space_group": "P3m1", "property": "Bader charges", "method": {"name": "r²SCAN+rVV10, with Bader's analysis of the density", "program": "our DFT code", "known_error": "In our tests on over 100 crystals, our DFT code's and VASP's mean charges of an element differed by 0.01 e in the median, and by about 0.3 e at most, in perchlorates, where our DFT code's match a calculation with all the electrons."}, "notes": ["A Bader charge is not an oxidation state: in a salt it's usually smaller, and in an alloy it also counts how the atoms share the space.", "Our own script averages the atoms' charges, and gives any maximum of the density on a bond between two like atoms of a non-metal or metalloid to those atoms.", "Electrons between the atoms, as in an electride, count as an atom's unless the density has a maximum there.", "The values leave out spin–orbit coupling.", "The remaining notes are on the crystal's structure and ground state.", "r²SCAN+rVV10 can give a metal moments that are too large, or that the real one lacks, and can choose the wrong order."], "caution": "The crystal's structure or ground state is in some doubt; see the notes after the results.", "values": {"mean_charges_e": {"Ta": 1.27, "Nb": 1.57, "Te": -0.62, "Se": -0.81}, "mean_basin_volumes_Å3": {"Ta": 15.8, "Nb": 14.6, "Te": 33.1, "Se": 30.3}}, "structure": {"cell": {"a": 3.609, "c": 21.229}, "sites": [["Ta", "1a", 0, 0, 0], ["Ta", "1b", "1/3", "2/3", 0.3354], ["Nb", "1a", 0, 0, 0.6531], ["Te", "1a", 0, 0, 0.2483], ["Te", "1a", 0, 0, 0.4224], ["Te", "1b", "1/3", "2/3", 0.087], ["Te", "1b", "1/3", "2/3", 0.9129], ["Se", "1b", "1/3", "2/3", 0.5764], ["Se", "1b", "1/3", "2/3", 0.7297]], "relaxed_in": "r²SCAN+rVV10", "starting_structure": "a calculated one from the Alexandria database"}, "ground_state": {"method": "r²SCAN+rVV10", "program": "our DFT code", "energy_above_hull_meV_per_atom": 63, "magnetic_order": "antiferromagnetic", "kind_of_order_is_decided_in_this_method": false}, "notes_on_the_results": {"notes": ["The remaining notes are on the crystal's structure and ground state.", "The magnetic order is undecided, since the lowest states are too close to rank with confidence."]}, "run_times": {"this_property": ["Our DFT code, r²SCAN+rVV10 single point with Bader charges (18 atoms, 225 k-points, spin-polarised): 1.7 min on 16 vCPUs (Intel Xeon)."]}}